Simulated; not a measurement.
{"formula": "C14H9BrO3S", "space_group": "P2_1", "property": "relaxed structure and formation energy", "method": {"name": "r²SCAN+rVV10", "program": "dft", "known_error": "On molecular and organic crystals with hydrogen in our tests, none with a Hubbard U, it put 14 formation energies 0.1 eV per atom below their measured enthalpies, and made volumes 5% too small, on average. Its competing phases and elements may have used any of our builds. Put on one zero, their energies agreed within 0.13 meV per atom in nine of ten, but about one magnetic run in fifty ended in another state."}, "notes": ["The hull is built from a list of measured and predicted phases of these elements, in the same method. Most of those were relaxed by a learned potential and then loosely by DFT, which in a few left the potential's cell as it was.", "The formation energy leaves out zero-point energy, which matters with so much hydrogen.", "The cohesive energy is relative to free atoms, and not to free molecules.", "An organic compound can lie far above the hull and still keep, since its bonds change only over high barriers.", "The groups are judged by their atoms' distances, and leave out bonds to metals.", "A label such as C1 counts that element's sites, in the structure's order.", "The formation energy is relative to graphite, H₂ molecules, O₂ molecules, orthorhombic S₈ and solid Br₂.", "Our list of phases has no other structure of this formula, so none was compared.", "In a crystal of molecules, the gap in r²SCAN+rVV10 was typically 35 to 45% narrower than by G₀W₀ in our tests."], "structure": {"cell": {"a": 3.83, "b": 10.77, "c": 14.601, "beta": 95.36}, "sites": [["C", "2a", 0.0536, 0, 0.1934], ["C", "2a", 0.0635, 0.0742, 0.5193], ["C", "2a", 0.0698, 0.0138, 0.3595], ["C", "2a", 0.1427, 0.0597, 0.6138], ["C", "2a", 0.1491, 0.9345, 0.1114], ["C", "2a", 0.168, 0.9531, 0.285], ["C", "2a", 0.1662, 0.9877, 0.4552], ["C", "2a", 0.2183, 0.9024, 0.9459], ["C", "2a", 0.2911, 0.8203, 0.0914], ["C", "2a", 0.3271, 0.9542, 0.6415], ["C", "2a", 0.3307, 0.8013, -0.0026], ["C", "2a", 0.3561, 0.8804, 0.4859], ["C", "2a", 0.3905, 0.2997, 0.2786], ["C", "2a", 0.4295, 0.8668, 0.5789], ["H", "2a", 0.0833, 0.6548, 0.5065], ["H", "2a", 0.1003, 0.5938, 0.6538], ["H", "2a", 0.0608, 0.1267, 0.6629], ["H", "2a", 0.1205, 0.3076, 0.2484], ["H", "2a", 0.2258, 0.9154, 0.8728], ["H", "2a", 0.3398, 0.8733, 0.2912], ["H", "2a", 0.4353, 0.7176, 0.9696], ["H", "2a", 0.4427, 0.8122, 0.4383], ["H", "2a", 0.4655, 0.7282, 0.7553], ["O", "2a", 0.1173, 0.5977, 0.8184], ["O", "2a", 0.3953, 0.2722, 0.375], ["O", "2a", 0.4361, 0.9182, 0.7286], ["S", "2a", 0.0652, 0.0177, 0.0105], ["Br", "2a", 0.416, 0.6908, 0.1754]], "relaxed_in": "r²SCAN+rVV10", "before_relaxation": {"source": "a measured one from the Crystallography Open Database", "space_group": "P2_1", "cell": {"a": 4.001, "b": 11.021, "c": 14.693, "beta": 95.78}, "sites": [["C", "2a", 0.0551, 0, 0.1945], ["C", "2a", 0.0732, 0.0722, 0.5205], ["C", "2a", 0.0749, 0.0141, 0.3607], ["C", "2a", 0.1481, 0.0568, 0.6154], ["C", "2a", 0.1518, 0.9354, 0.1125], ["C", "2a", 0.1643, 0.956, 0.2866], ["C", "2a", 0.1685, 0.9883, 0.4571], ["C", "2a", 0.2278, 0.9036, 0.9504], ["C", "2a", 0.2842, 0.8254, 0.0939], ["C", "2a", 0.3205, 0.9537, 0.6409], ["C", "2a", 0.3231, 0.8057, 0.0016], ["C", "2a", 0.3481, 0.8833, 0.4873], ["C", "2a", 0.4091, 0.3036, 0.278], ["C", "2a", 0.419, 0.8696, 0.5792], ["H", "2a", 0.0445, 0.6411, 0.5007], ["H", "2a", 0.0671, 0.5802, 0.6512], ["H", "2a", 0.0845, 0.1129, 0.6576], ["H", "2a", 0.1788, 0.3095, 0.2506], ["H", "2a", 0.2434, 0.9082, 0.8878], ["H", "2a", 0.2976, 0.8869, 0.294], ["H", "2a", 0.4044, 0.7341, 0.9784], ["H", "2a", 0.415, 0.8261, 0.4462], ["H", "2a", 0.4784, 0.7404, 0.7533], ["O", "2a", 0.1119, 0.5935, 0.8178], ["O", "2a", 0.4163, 0.2755, 0.3741], ["O", "2a", 0.4227, 0.9166, 0.7293], ["S", "2a", 0.0767, 0.0171, 0.0121], ["Br", "2a", 0.3992, 0.6978, 0.1783]]}}, "values": {"formation_energy_eV_per_atom": -0.103, "energy_above_hull_meV_per_atom": 304, "cohesive_energy_eV_per_atom": 5.18, "band_gap_eV": 2.09, "gap_is_direct": false, "least_direct_gap_eV": 2.11, "density_g_per_cm3": 1.87, "volume_Å3_per_atom": 10.71, "magnetic_order": "none", "covalent_groups_of_non_metals_per_formula_unit": {"C14H9BrO3S": 1}, "dimensions_of_bonding": 0, "is_polar": true, "nearest_neighbours_Å": {"C–H": 1.08, "C–O": 1.24, "C–C": 1.35, "C–S": 1.7, "C–Br": 1.89}, "neighbours": {"C1, C10 and C14": "1 O at 1.24 to 1.36 Å and 2 C at 1.37 to 1.46 Å", "C2, C3, C4, C6, C11 and C12": "1 H at 1.08 to 1.09 Å and 2 C at 1.35 to 1.46 Å (C–C–C 111 to 128°)", "C5": "2 C at 1.39 and 1.46 Å (137° apart) and 1 S at 1.73 Å", "C7": "3 C (1 at 1.40, 1 at 1.42 and 1 at 1.44 Å)", "C8": "1 H at 1.08 Å, 1 C at 1.37 Å and 1 S at 1.70 Å (C–C–S 113°)", "C9": "2 C at 1.39 and 1.41 Å (114° apart) and 1 Br at 1.89 Å", "C13": "2 H at 1.09 Å (112° apart) and 2 O at 1.44 and 1.45 Å (O–C–O 107°)", "H1, H2, H3, H4, H5, H6, H7, H8 and H9": "1 C at 1.08 to 1.09 Å", "O1": "1 C at 1.24 Å", "O2 and O3": "2 C at 1.36 to 1.45 Å (107° apart)", "S": "2 C at 1.70 and 1.73 Å (93° apart)", "Br": "1 C at 1.89 Å"}, "lowest_mixture_of_other_formulas": [{"formula": "C", "share_of_atoms": 0.482}, {"formula": "(H3O)Br·2H2O", "space_group": "Cc", "share_of_atoms": 0.393, "formation_energy_eV_per_atom": -0.978, "structure_is_from": "the Materials Project"}, {"formula": "CH4", "space_group": "I-43m", "share_of_atoms": 0.089, "formation_energy_eV_per_atom": -0.258, "structure_is_from": "the Materials Project"}, {"formula": "S", "share_of_atoms": 0.036}], "energy_above_that_mixture_meV_per_atom": 304}, "measured": ["Measured at 291 K: a = 4.001 Å, b = 11.021 Å, c = 14.693 Å and β = 95.78° (Harrison et al., Acta Crystallographica E, 2010; COD 2228009). The relaxed volume is 7.0% smaller. In the measured cell, the relaxed fractional coordinates put every atom but H within 0.11 Å of its measured place, and every H within 0.26 Å. A measured place of H is often rough, above all where it was found with X-rays, which hardly see H and put it too near the atom that it is bonded to."], "notes_on_the_results": {"notes": ["DFT reaches this structure both by itself and after a learned potential has taken the relaxation's first steps. No distortion of lower symmetry was looked for, except any that an order of spins or orbitals brings, so the crystal may be unstable against one.", "Its volume ends 7% smaller than in the measured structure from which it began. The calculation leaves out thermal and zero-point expansion.", "The strongest bonds, judged by their lengths, form separate C₁₄H₉O₃SBr groups, and the shortest contact between those is H–O at 2.20 Å. Between atoms other than H it is C–O at 3.05 Å.", "No moments survive from a start with parallel spins.", "The band gap is indirect, from Γ to the zone-boundary point k = (0.5, 0, −0.5). The least direct gap lies at Γ. Here k is in the reciprocal axes of the conventional cell."]}, "run_times": {"relaxation_and_ground_state": ["The learned potential PET-MAD, first guess at the structure, which DFT may not use (56 atoms): 48 s on 4 vCPUs (Intel Xeon).", "r²SCAN+rVV10 single point, 2 runs (56 atoms, 20 k-points, spin-polarised): 15 to 21 s each on 16 vCPUs.", "r²SCAN+rVV10 relaxation, 5 runs (56 atoms): from 17 s (20 k-points, 2 steps) to 59 s (20 k-points, 18 steps) on 16 vCPUs, summing to 2.6 min.", "r²SCAN+rVV10 single point with band energies, 2 runs (56 atoms, 20 k-points): 13 s (bands at 10 k-points) and 25 s (bands at 52 k-points) on 16 vCPUs (AMD EPYC).", "Together these used 64 vCPU-minutes."]}}